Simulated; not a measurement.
{"formula": "NbMn2", "space_group": "P6_3/mmc", "property": "electric field gradients and quadrupole couplings", "method": {"name": "r²SCAN", "program": "dft", "known_error": "In our tests on 74 crystals, none a known magnet or with a U, 83 quadrupole couplings lay typically 10% from the measured ones, but small ones can be far off, and in four salts with nearly degenerate d orbitals Fe's Mössbauer splittings were mostly 1.6 to 3 times too large."}, "notes": ["The gradients are for atoms at rest. Vzz is the tensor's principal value of largest size. A coupling is the size of eQVzz/h, for the isotope's tabulated quadrupole moment Q (Stone, IAEA, INDC(NDS)-0833, 2021). A site's number counts its element's sites in the structure's order.", "The remaining notes are on the crystal's structure and ground state.", "A non-collinear magnetic order, of which none was calculated, may be lower.", "r²SCAN can give a metal moments that are too large, or that the real one lacks, and can choose the wrong order."], "caution": "Some of these results are doubtful; see the notes after them.", "values": {"sites": {"Nb": {"Vzz_1e21_V_per_m2": -3.31, "asymmetry": 0.72, "Vzz_axis": "towards a neighbouring Nb", "isotope": "93Nb", "quadrupole_coupling_size_MHz": 25.6, "highest_NQR_line_MHz": 4.09}, "Mn1": {"Vzz_1e21_V_per_m2": -2.98, "asymmetry": 0.42, "isotope": "55Mn", "quadrupole_coupling_size_MHz": 23.8, "highest_NQR_line_MHz": 6.9}, "Mn2": {"Vzz_1e21_V_per_m2": 0.62, "asymmetry": 0.66, "isotope": "55Mn", "quadrupole_coupling_size_MHz": 4.92, "highest_NQR_line_MHz": 1.38}}}, "structure": {"cell": {"a": 5.028, "c": 8.047}, "sites": [["Nb", "4f", "1/3", "2/3", 0.069], ["Mn", "2a", 0, 0, 0], ["Mn", "6h", 0.8281, 0.6562, 0.25]], "relaxed_in": "r²SCAN", "starting_structure": "a calculated one from the Materials Project"}, "ground_state": {"method": "r²SCAN", "program": "dft", "energy_above_hull_meV_per_atom": 0, "magnetic_order": "antiferromagnetic"}, "notes_on_the_results": {"notes": ["By Löwdin's projections, Nb's d orbitals hold 4.49 electrons, and dxy + dx²−y² − (dxz + dyz)/2 − dz² is −0.07, with z along the axis of Vzz. These counts move charge from anions to cations, so they compare only between sites with like neighbours, and to about 0.03 electron. A positive imbalance makes Vzz more positive, but uneven p orbitals, which aren't counted, often outweigh it.", "At Mn1 and Mn2, a coarser mesh of k-points may change the gradient by up to a quarter, or by 0.04 × 10²¹ V/m² where it is small.", "The gradients are those of the magnetic state, whose order, uneven filling of the orbitals or slight distortion can give a site a gradient or an asymmetry that the structure's symmetry forbids. Where it makes a site's atoms differ, the largest is given. Vzz runs from +0.31 to +0.62 at Mn2. An NQR line leaves out the hyperfine field of that order, which would split it.", "The remaining notes are on the crystal's structure and ground state.", "In its magnetic order, a distortion strains the crystal by up to 1.3% and shifts atoms by up to 0.08 Å, which is averaged out in the structure that is given."]}, "run_times": {"this_property": ["r²SCAN single point with electric field gradients, 2 runs (24 atoms, spin-polarised): 61 s (240 k-points) and 1.7 min (540 k-points) on 16 vCPUs (AMD EPYC).", "r²SCAN single point (24 atoms, 240 k-points, spin-polarised): 73 s on 16 vCPUs (AMD EPYC).", "Together these used 63 vCPU-minutes."]}}